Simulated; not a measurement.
{"material": "A stack of MoSe₂, WSe₂ and MoSe₂, from the bottom, stacked as AbA BcB CbC", "series": ["A stack of MoSe₂, WSe₂ and MoSe₂, from the bottom: the stacking changes"], "method": "Plane-wave PAW DFT in VASP, with static nuclei and a dipole correction, for a free-standing stack. It's relaxed in r²SCAN+rVV10 at 380 eV and 12×12 k-points, and again in each of rev-vdW-DF2, optB86b-vdW and LDA, on that method's own lattice. The layers are strained to one lattice, at which their tensions cancel, so there is no moiré. HSE06-D3(BJ) gives single points on the r²SCAN+rVV10 structures, at 350 eV and 9×9 k-points. Levels are generalised Kohn–Sham ones, on the mesh and the lines of symmetry, or for HSE06 on its mesh and at the main method's edges and valleys. Spin–orbit coupling is left out unless it's named, and starts with spin were tried in r²SCAN+rVV10. Each layer's type of structure is assumed, and it may never have been made in that form. The stacking is chosen, and keeps its threefold symmetry. It needn't be the lowest. The FFT grids are set by hand, so that compared runs share them, and VASP warns wherever one is under its accurate size.", "definitions": "A stacking's letters are its planes' sites from the bottom, with capitals for the anions and a space between layers. Two layers are parallel if the sites run the same way from the first plane of each to its second. The binding energy is against the layers alone on the same lattice, per area of one interface, and a spacing is between the facing planes of atoms. The potential's step is the electrostatic potential in the vacuum above less that below, and so is positive where the dipole points up. An electron's vacuum level is that much higher below than above. The polarisation is the dipole per area, which is ε₀ times the step. The moved electrons are those that cross the middle of a gap as the layers are put together.", "known_errors": ["Against measurements, r²SCAN+rVV10's mean absolute error, as a share of their mean, is 16% for the steps of BN's and four dichalcogenides' parallel stacks of 2 to 6 layers (chiefly Wang et al., arXiv:2108.07659, and Cao et al., arXiv:2407.20303; 14 values, mostly too low; 18% in changes between like cases, with 13 of 16 the right way; mark met); 0.3% for hexagonal layers' lattice constants, against their bulk crystals' (11 values, mostly too high; 2.2% in changes between like cases, with 53 of 53 the right way; mark met); 1.6% for the distances between layers' middles, against their bulk crystals' (13 values, mostly too high; 3.4% in changes between like cases, with 67 of 67 the right way; mark met). The marks are our own, and were set beforehand.", "r²SCAN+rVV10's steps are 10% off measured ones in bilayers and 20% in thicker stacks, for BN and dichalcogenides. It puts MoS₂'s above those of WS₂, MoSe₂ and WSe₂, where the one study of all four puts it lowest.", "The LDA has no long-range dispersion. Its binding energies in an early sample of bilayers differ from r²SCAN+rVV10's by 34% (144 cases, mostly below, and 50% at worst).", "Band edges and gaps weren't checked against measurements. These methods' gaps, HSE06's included, are usually under a free layer's quasiparticle gap."], "layers": [{"layer": "MoSe₂", "structure": "trigonal prismatic (H)", "r²SCAN+rVV10": {"own_lattice_constant_A": 3.302, "strain_percent": 0.01, "size_of_its_own_step_V": 0.0}}, {"layer": "WSe₂", "structure": "trigonal prismatic (H)", "r²SCAN+rVV10": {"own_lattice_constant_A": 3.303, "strain_percent": -0.02, "size_of_its_own_step_V": 0.0}}], "each_layer_against_the_one_below": ["parallel", "antiparallel"], "lattice_constant_A": {"r²SCAN+rVV10": 3.303, "rev-vdW-DF2": 3.296, "optB86b-vdW": 3.293, "LDA": 3.247}, "binding_energy_meV_per_A2": {"r²SCAN+rVV10": 21.78, "LDA": 13.04}, "spacings_from_the_bottom_A": {"r²SCAN+rVV10": [3.269, 3.26], "rev-vdW-DF2": [3.173, 3.169], "optB86b-vdW": [3.186, 3.179], "LDA": [3.069, 3.057]}, "potential's_step_mV": {"r²SCAN+rVV10": -47.9, "rev-vdW-DF2": -52.9, "optB86b-vdW": -50.6, "LDA": -66.8, "HSE06-D3(BJ)": -45.6}, "methods_agree_on_its_sign": "yes", "polarisation_pC_per_m": {"r²SCAN+rVV10": -0.424, "rev-vdW-DF2": -0.468, "optB86b-vdW": -0.448, "LDA": -0.591, "HSE06-D3(BJ)": -0.404}, "electrons_moved_up_across_each_gap_1e12_per_cm2": {"r²SCAN+rVV10": [0.31, 1.11]}, "gap_eV": {"r²SCAN+rVV10": 1.157, "rev-vdW-DF2": 1.028, "rev-vdW-DF2 with spin–orbit coupling": 0.917, "optB86b-vdW": 1.052, "LDA": 0.957, "HSE06": 1.532}, "valence_and_conduction_edges_against_the_vacuum_above_eV": {"r²SCAN+rVV10": [-5.205, -4.048], "rev-vdW-DF2": [-5.214, -4.187], "rev-vdW-DF2 with spin–orbit coupling": [-5.137, -4.22], "optB86b-vdW": [-5.178, -4.126], "LDA": [-5.192, -4.235], "HSE06": [-5.386, -3.854]}, "their_places": {"r²SCAN+rVV10": ["Γ, with 16%, 66% and 18% on the layers from the bottom", "K, with 100%, 0% and 0% on the layers from the bottom"], "rev-vdW-DF2 with spin–orbit coupling": ["K, with 1%, 97% and 2% on the layers from the bottom", "0.56 of the way from Γ to K, with 39%, 36% and 25% on the layers from the bottom"], "HSE06": ["Γ, with 16%, 66% and 18% on the layers from the bottom", "K, with 100%, 0% and 0% on the layers from the bottom"]}, "r²SCAN+rVV10_structure": {"cell_A": [[2.8601, -1.6513, 0.0], [2.8601, 1.6513, 0.0], [0.0, 0.0, 31.0]], "fractional_positions": {"Se": "0.0000 0.0000 0.2337; 0.0000 0.0000 0.3408; 0.3333 0.3333 0.4463; 0.3333 0.3333 0.5539; 0.6667 0.6667 0.6591; 0.6667 0.6667 0.7662", "Mo": "0.3333 0.3333 0.2872; 0.3333 0.3333 0.7127", "W": "0.6667 0.6667 0.5001"}}, "run_times": ["r²SCAN+rVV10 relaxation in VASP, 8 runs (3 atoms): 31 to 112 s each on 8 vCPUs (AMD EPYC).", "r²SCAN+rVV10 relaxation in VASP, 5 runs (3 to 9 atoms): 89 to 315 s each on 16 vCPUs (AMD EPYC, Intel Xeon).", "r²SCAN+rVV10 single point and bands in VASP (9 atoms): 227 s on 16 vCPUs (AMD EPYC).", "rev-vdW-DF2 relaxation in VASP, 11 runs (3 to 9 atoms): 29 to 411 s each on 8 vCPUs (AMD EPYC).", "rev-vdW-DF2 single point and bands in VASP (9 atoms): 130 s on 16 vCPUs (AMD EPYC).", "rev-vdW-DF2 single point and bands with spin–orbit coupling in VASP (9 atoms): 333 s on 32 vCPUs (Intel Xeon).", "optB86b-vdW relaxation in VASP, 11 runs (3 to 9 atoms): 61 to 381 s each on 8 vCPUs (AMD EPYC, Intel Xeon).", "optB86b-vdW single point and bands in VASP (9 atoms): 90 s on 16 vCPUs (AMD EPYC).", "LDA relaxation in VASP, 11 runs (3 to 9 atoms): 29 to 207 s each on 8 vCPUs (AMD EPYC).", "LDA single point and bands in VASP (9 atoms): 87 s on 16 vCPUs (AMD EPYC).", "r²SCAN+rVV10 single points with spin in VASP (9 atoms): 629 s on 16 vCPUs (AMD EPYC).", "r²SCAN+rVV10 single points of the layers, together and alone, in VASP (9 atoms): 220 s on 16 vCPUs (AMD EPYC).", "HSE06-D3(BJ) single point in VASP (9 atoms): 1,711 s on 32 vCPUs (Intel Xeon)."]}